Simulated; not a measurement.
{"title": "Diffusion of Fe through NbC, as an interstitial", "series": ["Fe in conducting carbides, between the sites", "Guests in NbC, between the sites"], "method": "Plane-wave PAW DFT in our DFT code, in a neutral periodic cell of the ideal crystal, of fixed size, at 0 K, with no zero-point energy or spin–orbit coupling. The learned potential PET-OMat-S 1.0 proposed starting structures, and gives none of the values. r²SCAN relaxed them with quicker settings: a 2×2×2 k-mesh, a smearing of 0.2 eV, coarser grids, larger cores for a host's late metals, and plane waves that fade out around 390 eV. r²SCAN's energies are single points at those structures, on a 5×5×5 mesh (interpolated from a coarser one) with that cutoff at 510 eV and a search for lower electronic and magnetic states, and are extrapolated from a smearing of 0.1 eV to none. PBEsol, RPBE and optB86b-vdW gave single points on the coarse mesh, with spin only where r²SCAN has moments and with those structures stretched to each one's own lattice, and take r²SCAN's correction for the mesh. As a second code, VASP repeated r²SCAN's single points on the coarse mesh, at 600 eV and with its own PAW datasets, and takes the same correction. It's left out where its run seems to have lost the guest's moment, or didn't converge.", "search": "The potential found 8 forms and tried 19 paths between them. r²SCAN then made 11 relaxations, screened the saddles that could matter by single points, and made 1 climbing-image elastic band, from bent starts. No saddle's vibrations were calculated. The search lets the guest push out a host atom that stays near, but adds no other defect to the ideal crystal. This is diffusion through the perfect lattice, while in a real film grain boundaries are often much faster.", "definitions": "The migration barrier is the highest saddle of the lowest path found on which the guest can travel without end, over the defect's lowest form. The highest saddle over the guest's own element is the solution energy plus the barrier. The guest comes from body-centred cubic Fe, whose atoms' moments, in μB, are 2.6 in r²SCAN, 2.1 in PBEsol, 2.2 in RPBE and 2.1 in optB86b-vdW. The host's formation energy takes its carbon from diamond. A relaxation volume is by how much the defect would swell a free crystal, and directions are on the conventional cell's three axes.", "known_errors": "Interstitials' barriers in compounds haven't been checked against measurements. In tests, a final mesh 1.6 times as dense moved 9 barriers by 0.01 eV on average (0.4% of their size, and 0.03 eV at most), and 21 vacancies' formation energies by 0.03 eV on average (1.4% of their size, and 0.13 eV at most). Cells of twice the size moved 14 barriers by 0.09 eV on average (3.0% of their size, and 0.39 eV at most), and 12 vacancies' formation energies by 0.07 eV on average (2.3% of their size, and 0.29 eV at most). VASP in our DFT code's place moved 7 barriers by 0.01 eV on average (0.3% of their size, and 0.02 eV at most), and 4 vacancies' formation energies by 0.01 eV on average (0.3% of their size, and 0.02 eV at most). The search can miss a lower path or form. Of 53 routes that a test searched again, twice as hard and with other potentials, 4 ended with a saddle or a resting form over 0.1 eV lower, and 2 with one that much higher, by up to 23% of the barrier. ", "host": {"name": "NbC", "structure": "rock salt", "space_group": "Fm-3m (225)", "r²SCAN lattice constants, Å": [4.482, 4.482, 4.482], "r²SCAN bulk modulus, GPa": 311, "supercell": "128 sites, at least 12.68 Å from their images", "formation energy, eV per atom": {"r²SCAN": -0.69, "PBEsol": -0.63, "RPBE": -0.61, "optB86b-vdW": -0.65, "r²SCAN in VASP": -0.69}, "r²SCAN mean Bader charges, e": {"Nb": 1.85, "C": -1.85}, "r²SCAN chemical potentials, in eV from the pure elements'": {"Nb-rich (where C vacancies cost nothing)": {"Nb": -1.32, "C": -0.06}, "C-rich": {"Nb": -1.38, "C": 0.0}}}, "values": {"migration barrier, eV": {"r²SCAN": 2.02, "PBEsol": 2.09, "RPBE": 1.99, "optB86b-vdW": 2.01}, "solution energy, eV": {"r²SCAN": 4.68, "PBEsol": 4.19, "RPBE": 4.25, "optB86b-vdW": 4.21}, "highest saddle over the guest's own element, eV": {"r²SCAN": 6.7, "PBEsol": 6.28, "RPBE": 6.24, "optB86b-vdW": 6.22, "r²SCAN in VASP": 6.71}, "directions": "That barrier is for travel in all three dimensions.", "agreement": "r²SCAN, PBEsol, RPBE and optB86b-vdW put the migration barrier from 1.99 to 2.09 eV, a spread of 5% of r²SCAN's value."}, "rates": {"about": "Each is log₁₀ of a rate in s⁻¹, as ν exp(−E/kT) with that functional's energy. ν is 5.6 THz, the frequency in a sine-shaped well of the limiting hop's r²SCAN height, length and mass. That leaves out the entropy and the number of equivalent hops, which can add two or more decades, and an error of 0.1 eV is 0.75 decades at 400 °C.", "one interstitial's passages over the highest saddle": {"100 °C": {"r²SCAN": -14.6, "PBEsol": -15.5, "RPBE": -14.1, "optB86b-vdW": -14.3}, "400 °C": {"r²SCAN": -2.4, "PBEsol": -2.9, "RPBE": -2.2, "optB86b-vdW": -2.3}, "800 °C": {"r²SCAN": 3.2, "PBEsol": 2.9, "RPBE": 3.4, "optB86b-vdW": 3.3}}}, "the lowest form, in r²SCAN": {"form": "The guest lies off the sites, 1.93 Å from the nearest.", "guest's nearest atoms' distances, Å": {"C": [1.92, 1.92, 1.92, 1.94], "Nb": [2.28, 2.28, 2.28, 2.28]}, "guest's Bader charge, e": 0.29, "guest's Bader volume, Å³": 7.9, "guest's moment, μB": 0.67, "relaxation volume, Å³": 15.0, "atoms around the guest (x y z from it, Å)": "C 1.10 -1.12 1.10; C -1.12 1.10 1.10; C 1.10 1.10 -1.12; C -1.12 -1.12 -1.12; Nb 1.31 1.31 1.31; Nb -1.32 -1.32 1.31; Nb -1.32 1.31 -1.32; Nb 1.31 -1.32 -1.32"}, "the highest saddle, in r²SCAN": {"on a hop in which": "the guest moves 2.25 Å", "guest's nearest atoms' distances, Å": {"C": [1.81, 1.81], "Nb": [1.97, 2.28]}, "guest's Bader charge, e": 0.09, "guest's Bader volume, Å³": 9.2, "guest's moment, μB": 0.0, "relaxation volume, Å³": 16.2, "atoms around the guest (x y z from it, Å)": "C -0.92 -1.56 0.00; C 1.56 0.92 0.00; Nb -1.39 1.40 0.00; Nb 1.61 -1.61 0.00; C -0.94 0.95 2.20; C -0.94 0.95 -2.20; Nb -0.88 -1.35 2.19; Nb 1.35 0.88 -2.19; Nb -0.89 -1.36 -2.18; Nb 1.37 0.89 2.18; C 1.39 -1.39 2.25; C 1.39 -1.39 -2.25; C -3.35 0.88 0.00; C -0.88 3.35 0.00; Nb -3.21 -1.39 0.01; Nb 1.39 3.21 -0.01"}, "path": {"about": "Energies here are r²SCAN's with the quicker settings, over form A, which is the lowest with the final ones. These hops can be repeated without end, and each round advances the guest by 2.24 Å along [1 0 0] on average.", "forms": {"A": {"energy, eV": 0.0, "form": "The guest lies off the sites, 1.93 Å from the nearest."}}, "hops": [{"from": "A", "to": "A", "in which": "the guest moves 2.25 Å", "top, eV": 1.83}]}, "notes_on_the_results": {"doubts": ["In PBEsol and RPBE, unlike r²SCAN, this ideal crystal would gain by forming vacancies or its elements at any chemical potentials, so they have no values at the limits. In PBEsol that may come only from a slight distortion of the perfect supercell."]}, "run_times": ["r²SCAN relaxation of the perfect supercell, in our DFT code (128 atoms): 99 s on 16 vCPUs (AMD EPYC).", "r²SCAN single points at the full cutoff, on the fine mesh with a search for lower electronic states, and on the coarse mesh, in our DFT code (128 atoms): 698 s on 16 vCPUs (AMD EPYC).", "single points in PBEsol, RPBE, optB86b-vdW, in our DFT code (128 atoms): 147 s on 8 vCPUs (AMD EPYC).", "relaxations of a reference crystal or molecule in each functional, in our DFT code, 8 runs (1 to 8 atoms): 5 to 32 s each on 8 vCPUs (AMD EPYC, Intel Xeon).", "a search for forms and paths with the learned potential PET-OMat-S 1.0, which only proposes structures (129 atoms): 675 s on 8 vCPUs (AMD EPYC).", "a stretch of the search for the lowest path, which is many r²SCAN relaxations and elastic bands, in our DFT code (129 atoms): 161 s on one H100.", "r²SCAN single points at the full cutoff, on the fine mesh with a search for lower electronic states, and on the coarse mesh, in our DFT code, 2 runs (129 atoms): 29 to 59 s each on one H100.", "single points in PBEsol, RPBE, optB86b-vdW, in our DFT code (129 atoms): 29 s on one H100."]}